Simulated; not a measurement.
{"formula": "Mn2PdO6", "space_group": "C2/m", "property": "altermagnetism and spin splitting", "method": {"name": "r²SCAN+U+rVV10 (U = 1.7 eV on Mn)", "program": "dft", "known_error": "Its classing of a given order agreed with a second analysis for all 137 antiferromagnets in our tests, so it is as sure as the calculated order and structure."}, "notes": ["The remaining notes are on the crystal's structure and ground state.", "In our tests on oxides, the gap in r²SCAN with a U missed measured ones by 0.5 eV on average, and was about as often too wide as too narrow.", "r²SCAN+U+rVV10 can choose the wrong magnetic order, or give one to a crystal that really has none."], "structure": {"cell": {"a": 12.155, "b": 2.918, "c": 5.533, "beta": 98.15}, "sites": [["Mn", "4i", 0.331, 0, 0.6625], ["Pd", "2a", 0, 0, 0], ["O", "4i", 0.1646, 0, 0.1114], ["O", "4i", 0.1748, 0, 0.5642], ["O", "4i", 0.4887, 0, 0.7531]], "relaxed_in": "r²SCAN+U+rVV10 (U = 1.7 eV on Mn)", "starting_structure": "a calculated one from the Alexandria database"}, "values": {"is_altermagnet": false, "largest_spin_moment_within_a_sphere_μB": 2.71}, "ground_state": {"method": "r²SCAN+U+rVV10", "program": "dft", "energy_above_hull_meV_per_atom": 75, "magnetic_order": "antiferromagnetic"}, "notes_on_the_results": {"notes": ["In the calculated order, spins are parallel out to 4.69 Å, and opposed in all of the Mn–Mn pairs at 4.71 Å and in none at 5.03 Å. The real crystal's pattern can be another.", "It isn't an altermagnet, since a translation takes one spin's atoms to the other's, which makes the two spins' bands the same at every k-point. None of the orders that were searched is one."]}}